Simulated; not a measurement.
{"material": "amorphous SiO₂/largely crystalline HfO₂ with an oxide layer of Ta, at 10.9×10¹⁴ cations/cm²", "family": "thinner and thicker dipole layers between amorphous silica and largely crystalline hafnia", "design": {"dopant": "Ta", "codopant": null, "share": 50, "cations": 12}, "added_cations_1e14_per_cm2": {"Ta": 10.88}, "method": "Learned potentials made this structure. NEP89 quenched the two films, and PET-MAD relaxed them, and then, with every mass set to 25 u, melted the middle of the stack at 5000 K, held it at 3200 K for 4.5 ps, cooled it to 1400 K in 9 ps and then to 100 K, and relaxed it. r²SCAN at 500 eV (PAW, Γ point, dipole correction) then relaxed it for up to 12 steps, towards 0.12 eV/Å. Atoms tagged 0 stayed where the potentials put them, and those tagged 2 moved as one body. The undoped stacks' and crystalline oxides' values were calculated beforehand in the DFT code, with the same PAW files. A threshold shift is the vacuum step of a blank, which is the same stack with a layer of HfO₂, less this stack's. The blank's layer has as many cations as this one. What HSE06 adds to the blank is taken from a blank with eight. No cell was tested for whether bonds still join the silica to the hafnia.", "check_against_measurements": "At this dose the method failed its check. With La, Al and Y, mean shifts from the blank were 0.37 V off, where predicting no shift gives 0.29, though the three came out in the measured order. From the stack with no layer, which wasn't the check's zero, they were 0.20 V off. The measured values were interpolated or scaled from other doses, and the other elements and quantities are unchecked at this one. Measured with Ta alone, in other stacks: about +0.1 V from a cap of unknown dose (Sato et al., VLSI Symposium 2008).", "limits": "There is no silicon channel, gate metal or fixed charge, and the layer was put at the interface by hand. The potentials have no explicit long-range electrostatics. PET-MAD's energies favour large dipoles more than r²SCAN's do, so it probably exaggerates differences between layers. The slab's free faces can set its gap. The melt's height is fixed by an assumed volume for each oxide, which the added thickness mostly repeats.", "note": "This is one small glass. Its step scatters from glass to glass by 0.6 to 1.2 V, depending on the layer, so only the mean of many is a prediction. A state's shares are as the DFT code divides it among the atoms, and another division would give other shares.", "zero_of_the_shifts": "The blank only adds HfO₂ to HfO₂, which should shift nothing, yet its vacuum step lies 0.41 ± 0.05 V from that of the stack with no layer, for an unknown cause. So the zero of these shifts is unsure by about that much, and those from the blank were mostly more negative than the measured ones. This layer's mean shift is negative from the blank and positive from the stack with no layer, so the calculation doesn't show which way it moves a threshold.", "threshold_shift_of_all_cells_V": {"mean": -0.365, "standard_error": 0.061, "cells": 128, "mean_from_the_stack_with_no_layer": 0.045}, "r2SCAN": {"vacuum_step_hafnia_less_silica_eV": -1.495, "slab_gap_eV": 3.709, "highest_filled_state_shares": {"Si": 0.0, "O": 0.95, "Hf": 0.04, "Ta": 0.01}, "lowest_empty_state_shares": {"Si": 0.0, "O": 0.36, "Hf": 0.03, "Ta": 0.61}, "threshold_shift_V": -0.651, "largest_force_left_eV_per_angstrom": 0.087, "dopants": {"Ta": {"effective_coordination_number": 5.16, "oxygen_bond_angstrom": 1.945, "share_of_its_oxygens_on_Si": 0.23, "share_of_its_oxygens_on_Hf": 0.35}}, "Si_O_Si_bridges": 43, "oxygens_on_one_Si": 10, "O_O_bonds": 0}, "structure_from_the_learned_potentials": {"cell_angstrom": [10.5, 10.5, 31.0], "elements": "Si O O Si O O Si O O O O O O O O O O O Si Si O Si O O O O Si Si O O Si O O Si Si O Si O Si Si O O O O Si Si O O O O O O O Si Si O O O Si Si Si O O Si O O O Si O O O Si O Hf Hf O Hf O O O Hf O O Hf O O O O O O Hf Hf Hf O O O O Hf O Hf Hf O O Hf Hf O O Hf O Hf Hf O Hf O Hf O Hf O O O O O Hf O O Hf O O O Hf O O O O O O O O O O O Hf O Hf O O O O O Ta O Ta O Ta O O O O Ta Ta O O O O O O Ta O O O O Ta Ta Ta O O O Ta O Ta O Ta O O O O", "tags": "110110010111001001101111011001000100010100000111100100100011011010001010111222122112212221121211222211121221122221121111221122121121211221221112111111111111111111111111111111111111111111", "positions_angstrom": [[3.977, 9.735, 11.31], [3.619, 6.733, 9.539], [6.627, 9.704, 5.213], [10.449, 2.566, 12.0], [8.122, 6.479, 11.683], [6.718, 4.893, 7.407], [4.509, 2.993, 8.12], [5.868, 2.984, 9.026], [7.6, 8.615, 7.505], [0.281, 0.976, 12.178], [5.469, 6.487, 11.586], [7.022, 8.492, 12.739], [5.556, 5.339, 5.07], [1.045, 4.351, 5.73], [4.12, 9.881, 9.71], [8.348, 3.036, 8.07], [1.243, 9.675, 5.344], [7.816, 4.649, 9.915], [8.846, 5.811, 10.401], [0.204, 8.68, 6.12], [3.575, 8.208, 11.621], [5.993, 9.592, 13.336], [2.774, 0.096, 11.952], [6.321, 5.452, 16.614], [4.457, 6.346, 7.189], [0.933, 9.655, 10.268], [3.939, 6.732, 11.117], [7.862, 9.688, 6.29], [9.864, 2.401, 6.033], [9.517, 3.17, 13.155], [4.021, 10.445, 8.23], [7.293, 3.114, 5.622], [2.915, 6.08, 5.097], [0.447, 2.168, 9.274], [3.371, 5.82, 8.252], [4.822, 3.277, 6.54], [7.117, 3.914, 8.65], [9.973, 2.778, 10.438], [1.555, 5.878, 5.986], [6.814, 7.407, 11.554], [3.652, 4.265, 8.67], [3.831, 10.454, 5.109], [1.917, 5.953, 7.567], [3.85, 1.557, 8.319], [6.113, 4.17, 6.068], [1.43, 0.42, 11.168], [6.773, 8.093, 10.059], [8.899, 6.855, 9.145], [8.963, 9.304, 16.147], [1.891, 1.73, 5.962], [5.171, 9.845, 7.248], [1.735, 1.613, 10.097], [8.015, 0.734, 6.778], [0.844, 2.901, 6.467], [9.434, 7.862, 16.675], [9.223, 9.119, 5.612], [2.683, 10.059, 7.394], [0.941, 3.118, 8.08], [10.403, 9.815, 9.017], [8.014, 8.234, 9.02], [2.395, 0.167, 5.907], [2.964, 5.556, 11.682], [4.809, 8.683, 14.016], [8.362, 2.306, 6.599], [10.302, 0.866, 8.562], [4.749, 7.971, 5.19], [0.517, 7.113, 5.729], [4.431, 6.442, 5.575], [8.947, 9.426, 9.576], [0.293, 8.938, 7.727], [8.254, 7.083, 17.41], [5.069, 9.499, 5.649], [5.102, 7.168, 18.725], [6.369, 2.175, 21.747], [8.941, 0.404, 20.491], [3.624, 9.083, 24.111], [4.742, 7.334, 24.4], [6.107, 0.331, 25.872], [2.17, 7.499, 21.75], [3.623, 5.588, 24.111], [4.739, 0.333, 24.397], [3.84, 4.785, 17.938], [7.552, 3.768, 21.743], [7.405, 9.077, 25.5], [3.624, 2.085, 24.109], [10.122, 7.402, 22.284], [8.875, 5.58, 24.112], [6.151, 2.077, 23.914], [8.549, 0.327, 25.922], [10.365, 6.194, 20.156], [8.714, 7.38, 20.462], [2.156, 9.081, 25.504], [0.893, 5.777, 21.837], [3.3, 3.835, 25.924], [1.996, 9.613, 19.87], [5.101, 3.752, 22.378], [8.549, 3.826, 25.921], [4.739, 3.836, 24.397], [8.554, 7.329, 25.928], [7.402, 2.076, 25.498], [3.556, 0.565, 20.528], [5.109, 0.311, 19.096], [2.818, 2.519, 21.25], [2.154, 2.083, 25.499], [3.765, 6.975, 20.494], [0.858, 3.834, 25.873], [8.876, 9.077, 24.111], [0.964, 9.13, 21.732], [9.722, 4.786, 18.143], [9.993, 7.329, 24.403], [9.989, 3.828, 24.398], [0.905, 9.072, 23.92], [7.404, 5.578, 25.5], [10.148, 0.401, 22.227], [6.167, 9.047, 21.788], [3.306, 7.336, 25.93], [1.017, 2.05, 21.864], [3.664, 9.265, 17.692], [4.774, 2.158, 17.171], [4.963, 0.408, 22.127], [6.152, 9.075, 23.916], [6.112, 7.329, 25.874], [3.514, 3.705, 19.695], [4.858, 5.266, 20.393], [6.108, 3.832, 25.872], [2.154, 5.584, 25.503], [2.361, 5.278, 20.528], [0.901, 2.077, 23.916], [7.615, 5.859, 19.664], [1.048, 5.573, 18.582], [6.152, 5.579, 23.915], [2.18, 0.223, 22.042], [0.902, 5.577, 23.918], [0.167, 3.877, 22.206], [7.443, 1.582, 19.923], [3.3, 0.335, 25.922], [8.874, 2.076, 24.108], [7.163, 8.84, 19.827], [0.862, 7.328, 25.879], [0.858, 0.333, 25.873], [7.422, 7.283, 21.936], [6.356, 5.335, 21.765], [4.584, 8.942, 20.379], [9.99, 0.328, 24.398], [2.41, 7.192, 18.804], [6.92, 10.427, 17.639], [1.544, 6.965, 13.305], [10.368, 5.544, 11.003], [1.534, 3.674, 18.886], [5.684, 9.088, 18.496], [7.01, 3.587, 18.352], [10.035, 3.429, 15.07], [1.44, 5.573, 16.641], [4.738, 6.155, 17.102], [5.32, 10.271, 12.018], [0.143, 7.924, 17.798], [4.899, 2.872, 14.297], [3.905, 0.24, 15.372], [6.254, 1.826, 18.314], [0.916, 1.91, 18.201], [9.386, 1.13, 17.956], [9.473, 1.535, 15.139], [3.629, 6.733, 15.625], [7.085, 1.944, 16.336], [6.525, 0.194, 14.395], [10.118, 7.179, 15.372], [1.222, 5.31, 12.332], [1.343, 3.432, 12.141], [4.922, 7.253, 22.238], [0.766, 4.852, 14.252], [1.986, 8.534, 15.882], [8.514, 0.609, 16.414], [1.436, 6.72, 15.196], [3.94, 8.894, 15.667], [0.082, 1.674, 20.053], [9.856, 9.117, 20.287], [1.17, 0.139, 17.466], [7.949, 5.136, 17.862], [8.723, 4.325, 15.87], [5.321, 1.59, 15.365], [2.704, 1.601, 18.907], [1.795, 8.973, 18.09], [5.568, 8.33, 16.603], [7.518, 0.127, 21.922], [5.117, 2.466, 20.02], [0.681, 2.813, 16.524]]}, "structure_after_r2SCAN": {"cell_angstrom": [10.5, 10.5, 31.0], "elements": "Si O O Si O O Si O O O O O O O O O O O Si Si O Si O O O O Si Si O O Si O O Si Si O Si O Si Si O O O O Si Si O O O O O O O Si Si O O O Si Si Si O O Si O O O Si O O O Si O Hf Hf O Hf O O O Hf O O Hf O O O O O O Hf Hf Hf O O O O Hf O Hf Hf O O Hf Hf O O Hf O Hf Hf O Hf O Hf O Hf O O O O O Hf O O Hf O O O Hf O O O O O O O O O O O Hf O Hf O O O O O Ta O Ta O Ta O O O O Ta Ta O O O O O O Ta O O O O Ta Ta Ta O O O Ta O Ta O Ta O O O O", "tags": "110110010111001001101111011001000100010100000111100100100011011010001010111222122112212221121211222211121221122221121111221122121121211221221112111111111111111111111111111111111111111111", "positions_angstrom": [[3.817, 9.726, 11.31], [3.568, 6.726, 9.543], [6.627, 9.704, 5.213], [10.249, 2.555, 11.956], [7.97, 6.539, 11.724], [6.718, 4.893, 7.407], [4.509, 2.993, 8.12], [5.873, 2.972, 9.007], [7.6, 8.615, 7.505], [0.117, 0.974, 12.142], [5.322, 6.531, 11.599], [6.715, 8.434, 12.955], [5.556, 5.339, 5.07], [1.045, 4.351, 5.73], [4.072, 9.898, 9.725], [8.348, 3.036, 8.07], [1.243, 9.675, 5.344], [7.727, 4.658, 9.946], [8.683, 5.864, 10.439], [0.204, 8.68, 6.12], [3.364, 8.208, 11.586], [5.602, 9.496, 13.502], [2.636, 0.098, 11.979], [5.341, 5.377, 16.611], [4.457, 6.346, 7.189], [0.873, 9.668, 10.259], [3.783, 6.728, 11.136], [7.862, 9.688, 6.29], [9.864, 2.401, 6.033], [9.161, 3.118, 12.983], [4.021, 10.445, 8.23], [7.293, 3.114, 5.622], [2.915, 6.08, 5.097], [0.413, 2.172, 9.256], [3.371, 5.82, 8.252], [4.822, 3.277, 6.54], [7.117, 3.914, 8.65], [9.894, 2.784, 10.37], [1.555, 5.878, 5.986], [6.654, 7.47, 11.64], [3.652, 4.265, 8.67], [3.831, 10.454, 5.109], [1.917, 5.953, 7.567], [3.85, 1.557, 8.319], [6.113, 4.17, 6.068], [1.311, 0.439, 11.179], [6.709, 8.23, 10.168], [8.743, 6.9, 9.19], [8.135, 9.374, 16.047], [1.891, 1.73, 5.962], [5.171, 9.845, 7.248], [1.669, 1.637, 10.133], [8.015, 0.734, 6.778], [0.844, 2.901, 6.467], [8.659, 7.897, 16.38], [9.223, 9.119, 5.612], [2.683, 10.059, 7.394], [0.941, 3.118, 8.08], [10.366, 9.825, 8.996], [7.918, 8.305, 9.067], [2.395, 0.167, 5.907], [2.787, 5.574, 11.702], [4.349, 8.624, 14.092], [8.362, 2.306, 6.599], [10.299, 0.87, 8.521], [4.749, 7.971, 5.19], [0.517, 7.113, 5.729], [4.431, 6.442, 5.575], [8.901, 9.478, 9.561], [0.293, 8.938, 7.727], [7.487, 6.912, 16.782], [5.069, 9.499, 5.649], [4.233, 7.225, 18.762], [5.372, 2.179, 21.722], [7.91, 0.315, 20.528], [2.592, 9.068, 24.097], [3.709, 7.32, 24.386], [5.074, 0.317, 25.858], [1.183, 7.48, 21.73], [2.59, 5.573, 24.097], [3.707, 0.319, 24.383], [2.845, 4.799, 17.986], [6.52, 3.815, 21.724], [6.373, 9.062, 25.486], [2.592, 2.071, 24.095], [9.115, 7.347, 22.263], [7.842, 5.566, 24.097], [5.118, 2.063, 23.899], [7.517, 0.313, 25.908], [9.461, 6.195, 20.089], [7.802, 7.371, 20.43], [1.124, 9.067, 25.49], [-0.084, 5.749, 21.802], [2.268, 3.82, 25.909], [1.079, 9.547, 19.81], [4.044, 3.731, 22.356], [7.517, 3.811, 25.907], [3.707, 3.821, 24.383], [7.522, 7.314, 25.914], [6.369, 2.062, 25.484], [2.53, 0.498, 20.464], [4.21, 0.384, 19.125], [1.822, 2.468, 21.231], [1.121, 2.069, 25.485], [2.799, 6.994, 20.47], [-0.175, 3.819, 25.859], [7.844, 9.062, 24.097], [0.001, 9.106, 21.702], [8.901, 4.727, 18.03], [8.961, 7.314, 24.389], [8.957, 3.814, 24.384], [-0.128, 9.058, 23.906], [6.372, 5.563, 25.486], [9.136, 0.377, 22.22], [5.182, 9.064, 21.788], [2.273, 7.321, 25.916], [-0.0, 2.024, 21.817], [2.838, 9.307, 17.634], [3.899, 2.182, 17.13], [3.962, 0.405, 22.096], [5.12, 9.06, 23.902], [5.08, 7.314, 25.86], [2.559, 3.675, 19.734], [3.914, 5.311, 20.387], [5.075, 3.817, 25.858], [1.121, 5.569, 25.489], [1.42, 5.275, 20.519], [-0.132, 2.063, 23.901], [6.851, 6.095, 19.237], [0.172, 5.54, 18.532], [5.12, 5.564, 23.901], [1.17, 0.196, 22.012], [-0.13, 5.563, 23.904], [-0.824, 3.856, 22.169], [6.534, 1.606, 19.937], [2.268, 0.32, 25.908], [7.841, 2.062, 24.094], [6.305, 8.998, 19.863], [-0.17, 7.314, 25.864], [-0.174, 0.319, 25.859], [6.394, 7.22, 21.81], [5.296, 5.336, 21.837], [3.659, 8.962, 20.357], [8.958, 0.313, 24.384], [1.524, 7.194, 18.738], [6.031, 10.531, 17.625], [1.246, 6.963, 13.289], [10.205, 5.558, 10.988], [0.576, 3.633, 18.902], [4.796, 9.186, 18.512], [6.234, 3.618, 18.295], [9.39, 3.433, 14.935], [0.567, 5.606, 16.586], [3.842, 6.142, 17.208], [5.126, 10.195, 12.115], [-0.746, 7.947, 17.629], [4.05, 2.875, 14.257], [3.196, 0.192, 15.262], [5.409, 1.916, 18.304], [-0.057, 1.912, 18.147], [8.514, 1.283, 17.693], [8.627, 1.611, 14.98], [2.856, 6.75, 15.664], [6.221, 2.073, 16.291], [5.973, 0.167, 14.592], [9.475, 7.373, 15.073], [1.016, 5.307, 12.322], [1.119, 3.42, 12.242], [3.907, 7.276, 22.242], [0.207, 4.916, 14.158], [1.256, 8.561, 15.858], [7.589, 0.677, 16.183], [0.732, 6.723, 15.122], [3.253, 8.861, 15.634], [-0.907, 1.574, 20.002], [8.936, 9.081, 20.271], [0.291, 0.143, 17.464], [7.167, 5.15, 17.608], [8.024, 4.339, 15.621], [4.491, 1.637, 15.367], [1.786, 1.592, 18.89], [0.934, 8.958, 17.956], [4.812, 8.37, 16.664], [6.512, 0.157, 21.985], [4.258, 2.582, 19.961], [-0.066, 2.789, 16.425]]}, "run_times": ["melt and quench of 2 cells with the learned potential PET-MAD, 64 runs (186 atoms): 2,757 to 5,511 s each on 4 vCPUs (AMD EPYC, Intel Xeon).", "r²SCAN relaxation, 128 runs (186 atoms): 140 to 1,916 s each on 16 vCPUs (AMD EPYC, Intel Xeon).", "HSE06 single point, 4 runs (186 atoms): 699 to 1,373 s each on 16 vCPUs (AMD EPYC, Intel Xeon)."]}